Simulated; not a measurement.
{"property": "core-level binding energies and their shifts (XPS)", "surface": "α-cristobalite SiO₂(101) with 4.9 single silanols per nm²", "species": "What this step leaves on the surface.", "step": "Co-reactant's ligand exchange, on α-cristobalite SiO₂(101) with 4.9 single silanols per nm²: first MoCl₅ binds at O–H and loses Cl as HCl; and in this step N₂H₄ replaces the grafted group's Cl with NHNH₂, releasing HCl", "equation": "O–MoCl₄* + N₂H₄ → O–MoCl₃(NHNH₂)* + HCl", "notation": "A star marks what is bound to the surface. The atoms before a grafted atom count the surface's hydrogens that its ligands have taken, and it may be bonded to more.", "molecules": ["MoCl₅, molybdenum pentachloride", "N₂H₄, hydrazine", "HCl, hydrogen chloride"], "structure_from": "r²SCAN+rVV10 in our DFT code relaxed it, after a search with a learned potential. In that functional the step's energy is -0.82 eV, where a negative one is downhill. That doesn't show that the step occurs, and the product may have lower forms.", "series": ["Core levels after a step on several surfaces: first MoCl₅ binds at X–H and loses Cl as HCl; and in this step N₂H₄ replaces the grafted group's Cl with NHNH₂, releasing HCl, changing the surface", "Core levels after a step on α-cristobalite SiO₂(101) with 4.9 single silanols per nm²: first MCl₅ binds at O–H and loses Cl as HCl; and in this step N₂H₄ replaces the grafted group's Cl with NHNH₂, releasing HCl, changing the central atom M", "Core levels after a step on α-cristobalite SiO₂(101) with 4.9 single silanols per nm²: first a precursor of Mo binds at O–H and loses Cl as HCl; and in this step N₂H₄ replaces the grafted group's Cl with NHNH₂, releasing HCl, changing the rest of the precursor", "Core levels after a step on α-cristobalite SiO₂(101) with 4.9 single silanols per nm²: first MoCl₅ binds at O–H and loses Cl as HCl; and in this step HY replaces the grafted group's Cl with Y, releasing HCl, changing the molecule HY"], "slab": "The slab was cut from the bulk crystal, with two sheets of tetrahedra. Its lowest layers are held at the bulk's places, and their cut bonds are capped with H. Its top was annealed with the learned potential PET-MAD-S 1.6, and r²SCAN+rVV10 then chose among several forms. Here its cell has 64 O, 32 Si, 18 H, Mo, 3 Cl and 2 N in all, on 1.63 nm², which makes 0.61 of the added species per nm².", "definition": "A binding energy is the energy that takes one electron out of that atom's core shell, with the other electrons relaxed and the nuclei held, as in the main line of an X-ray photoelectron spectrum (XPS). It counts from the clean face's vacuum level, with the substrate's own lines held where they are on the clean face, as spectra are aligned in practice. A measured spectrum counts from the sample's Fermi level, and so lies several eV lower, so it's the distances between the lines here, the substrate's included, that compare with one. A shift is this line less the other, so that a positive one is a higher binding energy. Its initial-state part is the change in the depth of the shell's Kohn–Sham level without a hole, and its final-state part is the rest, which is negative where the hole is better screened. Satellites, multiplets and vibrations are left out.", "method": "Plane-wave PAW DFT in VASP 6.6.1, in r²SCAN, HSE06 and PBEsol, all on that one structure, with a cutoff of 450 eV, real-space projectors, Gaussian smearing of 0.05 eV, the Γ point, and the Coulomb kernel cut off across the vacuum. The PAW files are O, Si_GW, H, Mo_sv, Cl_GW and N_GW. Each energy is the difference of two self-consistent total energies, with and without the hole (ΔSCF). The hole is spherical and has no spin, and the rest of the core is frozen. The runs are spin-polarised, with the total moment held at 1 μB. The electron leaves the slab. Our own classical correction turns the thin slab, with a hole in every cell, into a thick solid with one hole. It treats the hole as a charge in a layered dielectric (after Komsa and Pasquarello, Phys. Rev. Lett. 110, 095505, 2013), whose permittivity is the slab's own answer to a field in r²SCAN. With a hole the bands' fillings are held, with few or no empty bands, so VASP's warnings of too few bands and of their order are expected. The energy is minimised until a step gains under 3 meV, or for at most 21 steps (twice, if those still gain over 30), in PBEsol from the ground state's orbitals, and then in each other functional from the last one's. That aims at the state which grows out of the ground state, though where the hole pulls an empty level down, electrons can drift into it. Charges are Bader's, from critic2, and count the hole's own. They're only a rough guide to a shift, since a hole makes its atom's basin swell, and the border between two atoms of one element moves easily. So a species' gain of Bader electrons overstates what the hole draws from the slab, most of all where its atom is bonded to the surface. A bond here is a distance within about 0.4 Å of the sum of two covalent radii.", "scale": "", "known_errors": "Our lab check was on OH, water and small molecules on oxides, half of them on TiO₂. r²SCAN missed 14 measured shifts between two lines of one element in one sample by 0.30 eV on average, or 11% of their mean size (HSE06 by 0.31 eV and PBEsol by 0.29 eV), and by 1.1 at most, and had the right sign in 14 of the 14 of 0.2 eV or more. It missed 4 distances between lines of unlike elements by 0.34 eV on average, or 0.16% (HSE06 by 0.26 eV and PBEsol by 0.53 eV), and by 0.5 at most. That met our own marks. It had no case like this one, with such a species on this sort of substrate, so these values' errors may be larger. A transition metal's own line in a compound is less sure: r²SCAN missed 6 measured shifts of Ti, Cr, Fe and Co between gases by 0.45 eV on average, or 18% (HSE06 by 0.30 eV). The scale of Mo is set in a metallic crystal, and carries over to other materials less well. On such scales r²SCAN's binding energies of gases were off from measurements by -0.1 to +0.1 eV for Sn, -1.2 to -0.3 eV for Ti, -1.1 to -0.3 eV for Cr, +0.3 to +0.4 eV for Fe and +0.2 to +0.9 eV for Co (at most 0.3%), and no other element was tested. A distance between such a line and another element's has that error too, and shifts between like compounds should be surer. On the molecules by which we chose the PAW files, r²SCAN's shifts differed on average from those of all-electron PySCF, whose whole core relaxes, by 0.17 eV for Mo (3%; 4 molecules; 0.04 eV in the final-state part alone), 0.09 eV for Cl (3%; 7 molecules; 0.03 eV in the final-state part alone), 0.04 eV for N (1%; 8 molecules; 0.02 eV in the final-state part alone), 0.03 eV for O (2%; 8 molecules; 0.05 eV in the final-state part alone) and 0.18 eV for Si (7%; 6 molecules; 0.11 eV in the final-state part alone). In tests on a few insulators and semiconductors, a line moved by 0.03 eV on average and 0.16 at most with the holes twice as far apart, at the same coverage (21 holes, in PBEsol); by 0.03 eV on average and 0.10 at most with a thicker slab (9 holes, in PBEsol); by 0.01 eV on average and 0.08 at most with a finer k-mesh (15 holes, in PBEsol); by 0.03 eV on average and 0.13 at most with a cutoff of 600 eV and exact projectors (9 holes, in r²SCAN). Between our thin slabs of one compound, the distance of the substrate's own lines from each other varies by up to about 0.4 eV (0.7 in SrTiO₃). No shift of a surface species from a free molecule was checked against measurements, and such a one also has the error of the face's vacuum level. The lines are for this coverage, and include the field of the species in the other cells. In three PBEsol tests outside metals, a quarter of the coverage moved a line by 0.14 to 0.37 eV, or 14 to 27% of the species' change to the vacuum level. A line also depends on its structure: bonds 0.02 Å shorter moved one molecule's Hf 4f by 0.22 eV.", "substrate": {"about": "Its own lines are of a hole on one atom near the clean slab's middle, which is only 4 Å under its outermost atoms, moved by their initial-state shifts to the mean of that element's atoms there.", "binding_energy_eV": {"Si 2p3/2": {"r²SCAN": 108.64, "HSE06": 108.69, "PBEsol": 108.4}, "O 1s": {"r²SCAN": 537.97, "HSE06": 537.95, "PBEsol": 537.94}}, "electronic_permittivity_in_the_slab's_middle_in_r²SCAN": 2.2, "change_of_the_vacuum_level_from_the_clean_face's_in_r²SCAN_eV": 0.21}, "lines": [{"line": "Mo 3d5/2", "atom": "Mo1", "which_is": "Mo in Cl3H3MoN2, bonded to N and 3 Cl, and to O of the surface", "atoms_like_it_with_itself": 1, "bond_lengths_ang": {"N": [1.97], "Cl": [2.26, 2.28, 2.43], "surface O": [1.86]}, "height_over_the_clean_face's_outermost_heavy_atom_ang": 1.4, "doubt": "The atom has a moment, so its measured line is split by the hole's spin, and this is only about the mean of those parts. The functionals differ by over 1 eV, which is far more than usual.", "binding_energy_eV": {"r²SCAN": 237.03, "HSE06": 237.6, "PBEsol": 236.58}, "shifts": [{"from": "free Mo(CO)6's Mo bonded to 6 C", "eV": {"r²SCAN": 2.18, "HSE06": 2.75, "PBEsol": 1.78}, "initial-state_part_in_r²SCAN_eV": 2.71, "final-state_part_in_r²SCAN_eV": -0.53}], "in_r²SCAN": {"bader_charge_without_and_with_the_hole_e": [2.07, 1.8], "species'_gain_of_bader_electrons_with_the_hole": 0.28, "moment_without_and_with_the_hole_muB": [1.18, 0.88], "correction_for_the_hole's_images_already_included_eV": 2.18}}, {"line": "Cl 2p3/2", "atom": "Cl2", "which_is": "Cl in Cl3H3MoN2, bonded to Mo", "atoms_like_it_with_itself": 1, "bond_lengths_ang": {"Mo": [2.43]}, "hydrogen_bonds": ["accepted from O, 2.29 Å from the H", "accepted from O, 2.28 Å from the H"], "height_over_the_clean_face's_outermost_heavy_atom_ang": 1.9, "binding_energy_eV": {"r²SCAN": 204.06, "HSE06": 204.09, "PBEsol": 204.11}, "shifts": [{"from": "free HCl's Cl bonded to H", "eV": {"r²SCAN": -3.33, "HSE06": -3.3, "PBEsol": -3.28}, "initial-state_part_in_r²SCAN_eV": -0.98, "final-state_part_in_r²SCAN_eV": -2.35}], "in_r²SCAN": {"bader_charge_without_and_with_the_hole_e": [-0.63, 0.05], "species'_gain_of_bader_electrons_with_the_hole": 0.13, "correction_for_the_hole's_images_already_included_eV": 2.21}}, {"line": "Cl 2p3/2", "atom": "Cl3", "which_is": "Cl in Cl3H3MoN2, bonded to Mo", "atoms_like_it_with_itself": 2, "bond_lengths_ang": {"Mo": [2.28]}, "height_over_the_clean_face's_outermost_heavy_atom_ang": 2.1, "binding_energy_eV": {"r²SCAN": 204.99, "HSE06": 205.09, "PBEsol": 204.97}, "shifts": [{"from": "free HCl's Cl bonded to H", "eV": {"r²SCAN": -2.4, "HSE06": -2.3, "PBEsol": -2.42}, "initial-state_part_in_r²SCAN_eV": 0.04, "final-state_part_in_r²SCAN_eV": -2.44}], "in_r²SCAN": {"bader_charge_without_and_with_the_hole_e": [-0.5, 0.1], "species'_gain_of_bader_electrons_with_the_hole": 0.17, "range_of_the_like_atoms'_initial-state_shifts_from_this_one_eV": [0.0, 0.08], "correction_for_the_hole's_images_already_included_eV": 2.22}}, {"line": "N 1s", "atom": "N4", "which_is": "N in Cl3H3MoN2, bonded to 2 H and N", "atoms_like_it_with_itself": 1, "bond_lengths_ang": {"H": [1.01, 1.01], "N": [1.33]}, "hydrogen_bonds": ["donated to O, 2.26 Å from the H"], "height_over_the_clean_face's_outermost_heavy_atom_ang": 0.8, "binding_energy_eV": {"r²SCAN": 405.88, "HSE06": 405.97, "PBEsol": 405.78}, "shifts": [{"from": "free N2H4's N bonded to 2 H and N", "eV": {"r²SCAN": -0.07, "HSE06": -0.02, "PBEsol": -0.23}, "initial-state_part_in_r²SCAN_eV": 2.38, "final-state_part_in_r²SCAN_eV": -2.45}], "in_r²SCAN": {"bader_charge_without_and_with_the_hole_e": [-0.74, -0.94], "species'_gain_of_bader_electrons_with_the_hole": 0.16, "moment_without_and_with_the_hole_muB": [-0.12, 0.0], "correction_for_the_hole's_images_already_included_eV": 2.15}}, {"line": "N 1s", "atom": "N5", "which_is": "N in Cl3H3MoN2, bonded to H, N and Mo", "atoms_like_it_with_itself": 1, "bond_lengths_ang": {"H": [1.02], "N": [1.33], "Mo": [1.97]}, "height_over_the_clean_face's_outermost_heavy_atom_ang": 1.1, "binding_energy_eV": {"r²SCAN": 405.82, "HSE06": 406.05, "PBEsol": 405.78}, "shifts": [{"from": "free N2H4's N bonded to 2 H and N", "eV": {"r²SCAN": -0.13, "HSE06": 0.05, "PBEsol": -0.23}, "initial-state_part_in_r²SCAN_eV": 2.63, "final-state_part_in_r²SCAN_eV": -2.76}], "in_r²SCAN": {"bader_charge_without_and_with_the_hole_e": [-0.66, -0.87], "species'_gain_of_bader_electrons_with_the_hole": 0.19, "moment_without_and_with_the_hole_muB": [-0.19, -0.04], "correction_for_the_hole's_images_already_included_eV": 2.18}}, {"line": "O 1s", "atom": "O6", "which_is": "surface O bonded to Si, and to Mo of the species", "atoms_like_it_with_itself": 1, "bond_lengths_ang": {"Si": [1.63], "species Mo": [1.86]}, "height_over_the_clean_face's_outermost_heavy_atom_ang": -0.4, "binding_energy_eV": {"r²SCAN": 537.44, "HSE06": 537.46, "PBEsol": 537.46}, "shifts": [{"from": "the substrate's own line", "eV": {"r²SCAN": -0.53, "HSE06": -0.49, "PBEsol": -0.49}, "initial-state_part_in_r²SCAN_eV": 0.58, "final-state_part_in_r²SCAN_eV": -1.11}], "in_r²SCAN": {"bader_charge_without_and_with_the_hole_e": [-1.32, -0.81], "correction_for_the_hole's_images_already_included_eV": 2.1}}], "agreement_of_the_functionals": {"shifts_whose_sign_they_agree_on": 4, "shifts_whose_sign_they_disagree_on": 0, "other_shifts_within_0.1_eV_of_zero_in_one_or_more": 2, "their_mean_span": "0.28 eV, or 19% of the shifts' mean size"}, "clean_face's_top_atoms'_binding_energies_in_r²SCAN_eV": ["O bonded to H and Si, 0.3 Å deep: 538.52", "O bonded to 2 Si, 1.3 Å deep: 538.13", "O bonded to 2 Si, 1.9 Å deep: 538.04", "O bonded to 2 Si, 2.9 Å deep: 537.98"], "structure": {"about": "In Å, with z along the outward normal. The atoms with lines are numbered, and the rest of the species and the slab's nearest atoms follow.", "cell_ang": [[12.857, 0.0, 0.0], [-2.052, 12.692, 0.0], [0.0, 0.0, 21.0]], "atoms": ["Mo1 0.00 0.00 0.00", "Cl2 1.80 1.54 0.56", "Cl3 -1.56 1.49 0.75", "N4 -1.63 -2.49 -0.55", "N5 -1.55 -1.18 -0.33", "O6 0.59 0.07 -1.76", "Cl 0.97 -1.68 1.16", "H -2.48 -0.79 -0.22", "H -0.80 -2.95 -0.87", "H -2.54 -2.85 -0.85", "Si 0.47 -0.58 -3.25", "O -4.75 -2.70 -1.25", "H 0.84 3.15 -0.75", "H 3.51 0.67 -0.69", "O 0.17 -4.27 -2.69", "O 1.06 0.51 -4.28", "O 1.32 -1.94 -3.27", "H -2.20 3.15 -1.25", "O -1.05 -0.97 -3.60", "O -3.53 -1.05 -2.72", "O -2.40 -4.38 -3.15", "H -5.40 -3.38 -1.03", "Si -1.10 -5.27 -2.78", "Si -4.78 -2.07 -2.75", "O -1.45 -5.91 -1.33", "O 0.21 3.67 -1.28", "O 4.11 0.29 -1.35", "Si 1.84 1.94 -4.23", "O 3.02 1.94 -3.13", "O -3.03 3.31 -1.71", "Si 1.20 -3.50 -3.69", "O -2.35 1.26 -3.28", "Si -2.51 -0.29 -3.71"]}, "run_times": ["the ground state of a slab in VASP, in PBEsol and then r²SCAN and then HSE06, with its answer to a field (120 atoms): 4,387 s on 16 vCPUs (AMD EPYC).", "a core hole of a slab in VASP, in PBEsol and then r²SCAN and then HSE06, 6 runs (120 atoms): 1,439 to 3,208 s each on 16 vCPUs (AMD EPYC, Intel Xeon)."]}